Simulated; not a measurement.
{"material": "amorphous SiO₂/largely crystalline HfO₂ with an oxide layer of 50% Al and 50% Zr", "family": "dipole layers between amorphous silica and largely crystalline hafnia", "design": {"dopant": "Al", "codopant": "Zr", "share": 50}, "added_cations_1e14_per_cm2": {"Al": 3.63, "Zr": 3.63}, "method": "Learned potentials made this structure. NEP89 quenched the two films, and PET-MAD relaxed them, and then, with every mass set to 25 u, melted the middle of the stack at 5000 K, held it at 3200 K for 4.5 ps, cooled it to 1400 K in 9 ps and then to 100 K, and relaxed it. r²SCAN at 500 eV (PAW, Γ point, dipole correction) then relaxed it for up to 12 steps, towards 0.12 eV/Å. Atoms tagged 0 stayed where the potentials put them, and those tagged 2 moved as one body. The undoped stacks' and crystalline oxides' values were calculated beforehand in the DFT code, with the same PAW files. A threshold shift is the vacuum step of a blank, which is the same stack with a layer of HfO₂, less this stack's.", "check_against_measurements": "This method missed its check: for six elements, differences between mean shifts were 0.32 V off, where 0.25 was allowed and predicting no change gives 0.44. That supports a large change's direction, and not its size. The other quantities are unchecked. Measured with Al alone, in other stacks: +40 mV for each 10¹⁴/cm² (Suarez-Segovia et al., IEEE Electron Device Letters), and +0.12 V for 0.56 nm of its oxide (Zheng et al., IEEE Transactions on Electron Devices, 2022). No measured shift was compared for Zr.", "limits": "There is no silicon channel, gate metal or fixed charge, and the layer was put at the interface by hand. The potentials have no explicit long-range electrostatics. PET-MAD's energies favour large dipoles more than r²SCAN's do, so it probably exaggerates differences between layers. The slab's free faces can set its gap. The melt's height is fixed by an assumed volume for each oxide, which the added thickness mostly repeats.", "note": "This is one small glass. Its step scatters from glass to glass by 0.6 to 1.2 V, depending on the layer, so only the mean of many is a prediction. A state's shares are as the DFT code divides it among the atoms, and another division would give other shares.", "zero_of_the_shifts": "The blank only adds HfO₂ to HfO₂, which should shift nothing, yet its vacuum step lies 0.26 ± 0.05 V from that of the stack with no layer, for an unknown cause. So the zero of these shifts is unsure by about that much, and those from the blank were mostly more negative than the measured ones.", "threshold_shift_of_all_cells_V": {"mean": 0.092, "standard_error": 0.076, "cells": 128, "mean_from_the_stack_with_no_layer": 0.357}, "r2SCAN": {"vacuum_step_hafnia_less_silica_eV": -1.306, "slab_gap_eV": 3.971, "highest_filled_state_shares": {"Si": 0.0, "O": 0.95, "Hf": 0.04, "Al": 0.01, "Zr": 0.0}, "lowest_empty_state_shares": {"Si": 0.0, "O": 0.4, "Hf": 0.6, "Al": 0.0, "Zr": 0.0}, "threshold_shift_V": -0.607, "largest_force_left_eV_per_angstrom": 0.087, "dopants": {"Al": {"effective_coordination_number": 4.42, "oxygen_bond_angstrom": 1.809, "share_of_its_oxygens_on_Si": 0.29, "share_of_its_oxygens_on_Hf": 0.5}, "Zr": {"effective_coordination_number": 4.49, "oxygen_bond_angstrom": 2.032, "share_of_its_oxygens_on_Si": 0.33, "share_of_its_oxygens_on_Hf": 0.47}}, "Si_O_Si_bridges": 44, "oxygens_on_one_Si": 8, "O_O_bonds": 0}, "structure_from_the_learned_potentials": {"cell_angstrom": [10.5, 10.5, 29.0], "elements": "Si Si O O O O Si Si O Si Si Si O O Si O O O O O Si Si Si O Si Si O O Si Si O Si O O O O O Si Si O O O O O O O O O O O Si O Si O O O Si O O O Si O O O O O O O O Si Si O O O O O O O O Hf Hf O Hf Hf O O Hf O O Hf Hf O O O Hf O O O O O O O Hf O O Hf Hf Hf Hf O O Hf Hf O O O Hf Hf O O O O O O Hf O O Hf Hf O O O O Hf O O Hf O O O Hf O Hf O O O Al O Al Zr O O O Al O O O Zr O Zr Al O O O Zr O", "tags": "0101000101110111110101010110000011101111000110111011010110100001100110101222221122222221122112121212111111122221122122211121221212122111112211111111111111111111111111", "positions_angstrom": [[0.085, 1.847, 6.435], [1.088, 8.197, 9.456], [5.733, 1.923, 9.098], [1.785, 4.504, 11.512], [9.48, 2.924, 5.804], [9.494, 8.159, 6.375], [8.336, 3.964, 6.431], [2.313, 0.475, 14.274], [6.788, 7.422, 6.146], [3.326, 4.235, 11.132], [6.829, 2.14, 10.244], [3.509, 3.431, 13.985], [6.843, 3.628, 5.856], [3.91, 5.631, 10.647], [4.737, 6.902, 11.2], [8.775, 2.865, 15.711], [6.192, 6.278, 11.553], [5.705, 7.406, 15.049], [8.656, 5.58, 6.327], [7.849, 4.693, 12.879], [0.212, 9.227, 6.726], [10.027, 2.474, 11.769], [4.4, 2.756, 8.703], [8.75, 1.785, 12.471], [8.275, 7.118, 6.807], [8.821, 7.096, 9.899], [1.451, 9.226, 10.648], [4.267, 8.167, 5.364], [3.259, 9.254, 6.114], [3.869, 7.798, 8.483], [1.657, 8.867, 6.003], [5.261, 3.991, 6.118], [6.696, 1.55, 14.19], [8.421, 5.648, 10.445], [2.227, 10.319, 12.801], [4.216, 2.88, 5.492], [10.434, 3.595, 12.957], [8.74, 8.805, 12.529], [7.277, 5.06, 11.429], [3.489, 3.188, 9.942], [1.594, 2.156, 5.886], [10.28, 0.24, 6.239], [2.362, 7.375, 8.91], [4.715, 7.909, 9.9], [0.888, 0.509, 14.981], [8.092, 7.309, 8.428], [8.234, 1.667, 9.553], [4.019, 3.64, 12.467], [6.44, 1.241, 11.524], [3.715, 9.208, 7.685], [7.347, 1.013, 12.855], [8.435, 8.187, 11.061], [5.203, 6.975, 6.043], [6.746, 3.714, 10.688], [8.313, 3.641, 8.012], [8.825, 7.816, 13.867], [0.962, 10.217, 11.815], [0.012, 2.103, 8.037], [10.436, 7.122, 9.783], [4.516, 6.73, 7.483], [3.172, 1.799, 6.163], [5.078, 5.465, 5.418], [3.427, 1.845, 7.774], [2.12, 4.408, 14.194], [9.914, 3.283, 10.347], [3.462, 0.288, 5.607], [4.916, 3.97, 7.73], [4.073, 7.488, 12.578], [10.212, 9.489, 12.551], [9.313, 2.744, 8.905], [1.066, 4.81, 12.916], [0.502, 9.185, 8.345], [6.066, 9.227, 19.555], [4.446, 4.243, 21.823], [1.97, 2.487, 23.581], [4.779, 5.992, 23.635], [10.028, 2.485, 23.635], [1.97, 5.99, 23.582], [4.674, 3.946, 14.939], [9.146, 2.786, 17.645], [3.336, 9.489, 22.108], [7.218, 9.491, 23.579], [5.924, 7.738, 23.209], [0.672, 4.235, 23.21], [4.446, 0.74, 21.824], [1.918, 7.74, 21.622], [0.671, 7.736, 23.209], [4.613, 0.65, 18.805], [5.944, 6.557, 19.331], [0.674, 0.736, 23.211], [8.587, 9.488, 22.108], [0.73, 1.977, 19.519], [0.341, 3.966, 17.592], [9.698, 0.737, 21.823], [4.354, 2.79, 18.096], [7.169, 7.736, 21.622], [3.479, 6.163, 15.743], [1.97, 9.488, 23.581], [3.416, 9.93, 14.947], [7.22, 5.991, 23.582], [8.028, 4.254, 18.133], [3.205, 9.315, 20.03], [6.752, 4.65, 19.474], [2.776, 4.331, 17.882], [5.868, 2.754, 19.582], [1.396, 7.42, 19.659], [1.478, 3.899, 19.401], [3.335, 5.992, 22.108], [5.921, 0.738, 23.21], [4.778, 9.488, 23.635], [7.216, 2.488, 23.58], [4.185, 10.456, 16.821], [7.582, 7.8, 19.4], [10.029, 5.986, 23.633], [1.918, 4.239, 21.625], [7.588, 9.874, 12.895], [8.585, 2.486, 22.109], [8.586, 5.987, 22.108], [4.776, 2.492, 23.636], [8.469, 9.61, 19.986], [2.186, 9.774, 17.467], [1.431, 7.036, 17.58], [9.696, 4.234, 21.824], [10.036, 0.774, 17.504], [3.336, 2.491, 22.108], [7.168, 0.738, 21.624], [2.82, 1.589, 17.454], [5.921, 4.24, 23.211], [9.876, 0.458, 19.464], [7.166, 4.24, 21.625], [7.77, 7.92, 17.435], [1.919, 0.741, 21.623], [9.697, 7.738, 21.821], [4.509, 7.983, 19.192], [0.706, 9.501, 19.599], [0.607, 5.688, 19.825], [6.609, 0.83, 19.481], [7.397, 5.497, 15.571], [4.447, 7.74, 21.821], [10.028, 9.486, 23.635], [2.401, 0.575, 19.201], [8.542, 2.051, 19.868], [1.65, 5.339, 16.495], [3.137, 2.581, 19.919], [8.34, 10.43, 15.48], [10.345, 5.72, 15.441], [1.383, 8.51, 16.589], [3.186, 6.498, 19.865], [0.024, 7.305, 14.5], [7.453, 8.537, 15.631], [4.315, 8.411, 17.326], [0.47, 6.273, 13.05], [3.013, 1.931, 14.249], [6.852, 1.041, 15.909], [8.316, 6.034, 20.049], [7.451, 1.212, 17.703], [10.215, 8.684, 15.997], [5.446, 5.433, 15.979], [6.012, 9.911, 15.992], [8.761, 4.528, 14.641], [10.016, 10.477, 15.92], [0.582, 1.264, 11.476], [5.236, 1.772, 16.529], [1.734, 7.802, 14.952], [3.803, 7.836, 14.525], [5.407, 4.573, 17.77]]}, "structure_after_r2SCAN": {"cell_angstrom": [10.5, 10.5, 29.0], "elements": "Si Si O O O O Si Si O Si Si Si O O Si O O O O O Si Si Si O Si Si O O Si Si O Si O O O O O Si Si O O O O O O O O O O O Si O Si O O O Si O O O Si O O O O O O O O Si Si O O O O O O O O Hf Hf O Hf Hf O O Hf O O Hf Hf O O O Hf O O O O O O O Hf O O Hf Hf Hf Hf O O Hf Hf O O O Hf Hf O O O O O O Hf O O Hf Hf O O O O Hf O O Hf O O O Hf O Hf O O O Al O Al Zr O O O Al O O O Zr O Zr Al O O O Zr O", "tags": "0101000101110111110101010110000011101111000110111011010110100001100110101222221122222221122112121212111111122221122122211121221212122111112211111111111111111111111111", "positions_angstrom": [[0.085, 1.847, 6.435], [1.088, 8.182, 9.436], [5.733, 1.923, 9.098], [1.862, 4.52, 11.452], [9.48, 2.924, 5.804], [9.494, 8.159, 6.375], [8.336, 3.964, 6.431], [2.448, 0.463, 14.15], [6.788, 7.422, 6.146], [3.402, 4.27, 11.081], [6.84, 2.135, 10.227], [3.618, 3.431, 13.911], [6.843, 3.628, 5.856], [3.99, 5.638, 10.538], [4.811, 6.898, 11.131], [8.992, 2.829, 15.569], [6.253, 6.267, 11.512], [5.873, 7.345, 14.903], [8.656, 5.58, 6.327], [7.93, 4.658, 12.818], [0.212, 9.227, 6.726], [10.098, 2.458, 11.712], [4.4, 2.756, 8.703], [8.833, 1.75, 12.394], [8.275, 7.118, 6.807], [8.851, 7.071, 9.867], [1.484, 9.197, 10.614], [4.267, 8.167, 5.364], [3.259, 9.254, 6.114], [3.869, 7.798, 8.483], [1.657, 8.867, 6.003], [5.261, 3.991, 6.118], [6.836, 1.547, 14.141], [8.464, 5.621, 10.4], [2.335, 10.324, 12.677], [4.216, 2.88, 5.492], [10.534, 3.561, 12.904], [8.831, 8.805, 12.47], [7.326, 5.041, 11.39], [3.502, 3.164, 9.948], [1.594, 2.156, 5.886], [10.28, 0.24, 6.239], [2.362, 7.375, 8.91], [4.759, 7.935, 9.863], [1.026, 0.5, 14.857], [8.092, 7.309, 8.428], [8.248, 1.66, 9.543], [4.136, 3.741, 12.418], [6.481, 1.228, 11.506], [3.715, 9.208, 7.685], [7.435, 0.989, 12.797], [8.499, 8.178, 11.018], [5.203, 6.975, 6.043], [6.758, 3.708, 10.658], [8.313, 3.641, 8.012], [8.948, 7.792, 13.782], [1.034, 10.232, 11.747], [0.012, 2.103, 8.037], [10.46, 7.078, 9.732], [4.516, 6.73, 7.483], [3.172, 1.799, 6.163], [5.078, 5.465, 5.418], [3.427, 1.845, 7.774], [2.211, 4.388, 14.13], [9.937, 3.299, 10.322], [3.462, 0.288, 5.607], [4.916, 3.97, 7.73], [4.146, 7.469, 12.506], [10.278, 9.532, 12.499], [9.313, 2.744, 8.905], [1.147, 4.79, 12.855], [0.502, 9.185, 8.345], [6.277, 9.139, 19.376], [4.691, 4.153, 21.647], [2.215, 2.398, 23.405], [5.024, 5.902, 23.459], [10.274, 2.395, 23.46], [2.215, 5.9, 23.406], [4.761, 3.871, 14.92], [9.37, 2.714, 17.487], [3.581, 9.399, 21.932], [7.464, 9.401, 23.404], [6.169, 7.648, 23.034], [0.917, 4.145, 23.034], [4.691, 0.65, 21.648], [2.163, 7.65, 21.446], [0.916, 7.646, 23.033], [4.798, 0.574, 18.675], [6.168, 6.482, 19.144], [0.92, 0.646, 23.035], [8.832, 9.398, 21.932], [0.946, 1.906, 19.373], [0.545, 3.904, 17.46], [9.944, 0.647, 21.647], [4.55, 2.738, 17.951], [7.414, 7.646, 21.446], [3.643, 6.136, 15.614], [2.215, 9.398, 23.405], [3.564, 9.937, 14.813], [7.465, 5.901, 23.406], [8.235, 4.168, 17.962], [3.42, 9.213, 19.853], [6.974, 4.57, 19.308], [2.976, 4.276, 17.728], [6.079, 2.679, 19.422], [1.617, 7.353, 19.502], [1.699, 3.831, 19.258], [3.58, 5.902, 21.932], [6.166, 0.649, 23.034], [5.023, 9.399, 23.459], [7.461, 2.398, 23.404], [4.356, 10.413, 16.69], [7.801, 7.719, 19.238], [10.274, 5.896, 23.457], [2.164, 4.149, 21.449], [7.655, 9.848, 12.83], [8.83, 2.396, 21.933], [8.831, 5.897, 21.932], [5.021, 2.402, 23.46], [8.692, 9.518, 19.816], [2.373, 9.711, 17.334], [1.607, 6.974, 17.433], [9.941, 4.145, 21.648], [10.224, 0.7, 17.357], [3.581, 2.401, 21.932], [7.413, 0.648, 21.448], [3.009, 1.528, 17.313], [6.166, 4.15, 23.035], [10.081, 0.388, 19.312], [7.411, 4.15, 21.449], [7.968, 7.86, 17.274], [2.164, 0.651, 21.447], [9.942, 7.648, 21.645], [4.726, 7.894, 19.006], [0.917, 9.435, 19.469], [0.83, 5.626, 19.69], [6.798, 0.75, 19.332], [7.545, 5.458, 15.499], [4.692, 7.651, 21.645], [10.274, 9.396, 23.459], [2.6, 0.5, 19.065], [8.759, 1.976, 19.716], [1.814, 5.27, 16.358], [3.351, 2.514, 19.764], [8.498, 10.364, 15.353], [10.488, 5.7, 15.363], [1.563, 8.453, 16.465], [3.413, 6.413, 19.691], [0.159, 7.288, 14.426], [7.589, 8.466, 15.488], [4.476, 8.324, 17.141], [0.529, 6.242, 12.976], [3.129, 1.923, 14.092], [7.023, 0.961, 15.813], [8.536, 5.953, 19.872], [7.644, 1.139, 17.568], [10.4, 8.638, 15.863], [5.587, 5.398, 15.87], [6.161, 9.849, 15.857], [8.908, 4.516, 14.553], [10.169, 10.42, 15.775], [0.663, 1.273, 11.38], [5.42, 1.706, 16.417], [1.896, 7.765, 14.818], [3.967, 7.831, 14.449], [5.605, 4.516, 17.639]]}, "run_times": ["melt and quench of 2 cells with the learned potential PET-MAD, 64 runs (166 atoms): 2,160 to 4,729 s each on 4 vCPUs (Intel Xeon).", "r²SCAN relaxation, 128 runs (166 atoms): 83 to 837 s each on 16 vCPUs (AMD EPYC, Intel Xeon).", "HSE06 single point, 4 runs (166 atoms): 379 to 714 s each on 16 vCPUs (AMD EPYC, Intel Xeon)."]}